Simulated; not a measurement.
{"formula": "Cu2MgSnTe4", "space_group": "I-42m", "property": "point defect", "of": {"defect": "Cu on Mg's site"}, "method": {"name": "HSE06 supercell at one k-point, with the atoms held where r²SCAN+rVV10 left them after a search in PBEsol, and corrected for its size", "program": "VASP 6.6.1, with our DFT code for the band gap and the permittivities, our DFT code for the step to the valence-band top, and pydefect 0.10.1 for the correction", "known_error": "This sort of defect wasn't checked systematically, but donors' levels deeper than 0.1 eV were 0.3 eV from measured ones on average, and anion vacancies' 0.5 eV. Any check of this hybrid's levels against measurement, here or in the notes, used r²SCAN's step from the supercell's highest filled level to the valence-band top. None was repeated with the hybrid's own step, which is used here. That step is calculated in our DFT code, and is taken to be the same in VASP."}, "notes": ["Where Cu has a partly filled d or f shell, its levels are less sure, since its structures and spins come from semilocal functionals, and a hybrid too can misplace such a shell.", "Only the nearest neighbours are listed, so longer bonds may be left out.", "The remaining notes are on the crystal's structure and ground state.", "The ground state's two gaps alone don't show whether spin–orbit coupling has inverted the bands.", "r²SCAN+rVV10 puts Cu's and Ag's filled d levels too high, so such a compound's gap is typically 0.6 to 1.1 eV too narrow, and can close.", "With spin–orbit coupling a gap in r²SCAN+rVV10 is usually too narrow, unless the bands are inverted, so it needn't be nearer the real one than the gap without."], "caution": "Some of these results are doubtful; see the notes after them.", "values": {"host_band_gap_eV": 0.93, "stable_charges": [0, -1], "transition_levels": [{"charges": "0/-1", "above_valence_band_eV": null, "below_conduction_band_eV": null}]}, "structure": {"cell": {"a": 6.197, "c": 12.299}, "sites": [["Cu", "4d", 0, 0.5, 0.25], ["Mg", "2a", 0, 0, 0], ["Sn", "2b", 0, 0, 0.5], ["Te", "8i", 0.2497, 0.2497, 0.1405]], "relaxed_in": "r²SCAN+rVV10", "starting_structure": "a calculated one from the Open Quantum Materials Database"}, "ground_state": {"method": "r²SCAN+rVV10", "program": "our DFT code", "energy_above_hull_meV_per_atom": 28, "magnetic_order": "none"}, "notes_on_the_results": {"notes": ["Charges from +1 to −3 were calculated, in a supercell of 48 atoms whose images lie 11.6 Å apart. There, at one mean-value k-point, away from Γ, VASP relaxed 15 defect structures with PBEsol, and then, with r²SCAN+rVV10, the best at each charge that the defect held. A relaxation stops, often at its first step in the second functional, once it is predicted to gain under 4 meV more in the first or 8 meV in the second, and that gain is counted. One that runs out of steps may have up to 50 meV left. The size correction (after Kumagai and Oba) uses a static permittivity of 11.1 to 12.1 by axis, from our DFT code's perturbation theory with r²SCAN. That functional gives this crystal a direct gap of only 0.41 eV, so the permittivity is a rough one, from a coarse k-mesh that avoids the points of high symmetry.", "VASP then ran HSE06 on two of the defect's structures and on the perfect cell, with the atoms held. Those are the states that were stable in r²SCAN or might become so, with any other spin that lay lowest in PBEsol but that neither of the two could hold, and the hybrid hasn't tested any other charge. The valence-band top is the perfect cell's highest level, moved by HSE06's own step from its k-point to the true top, and the gap of 0.9 eV is HSE06's by our DFT code. These values leave out spin–orbit coupling, which narrows the ground state's gap by 0.16 eV. The step from the perfect cell's highest filled level to the valence-band top is 0.16 eV, by two HSE06 runs in our DFT code on r²SCAN+rVV10's structures: the perfect supercell at its one k-point, and the crystal's own cell on a k-mesh. Having only one k-point shifts that level, usually downwards through the exact exchange, and counting the step from it cancels that error.", "A carrier is widely spread in the hybrid. In so small a cell its exchange with itself and the size correction then make its level too deep, so that isn't settled. In our tests such acceptors came out 0.15 to 0.35 eV deeper than measured.", "As the Fermi level rises through the gap, the defect's charge goes from 0 to −1. (0/−1) isn't settled, and came out 0.19 eV above the valence-band top and 0.74 eV below the conduction-band bottom. No positive state was found to be stable in the gap.", "Counting from the valence-band top, the study from r²SCAN+rVV10's energies, in the same gap, has (0/−1) at 0.12 eV.", "At a charge of −1, it has 4 Te at 2.60 Å, where Mg had 4 Te at 2.79 Å. At a charge of 0, with one unpaired electron, it has 4 Te at 2.60 Å, where Mg had 4 Te at 2.79 Å.", "At a charge of 0 a carrier has a wide orbital, which in so small a cell gains up to 0.09 eV too much by exchange with itself, so it may be bound that much less."]}, "run_times": {"this_property": ["Our DFT code, r²SCAN single point, 2 runs (8 atoms): 11 s (144 k-points) and 16 s (36 k-points) on 4 vCPUs (AMD EPYC).", "Our DFT code, r²SCAN single point with band energies, 3 runs (8 atoms): from 10 s (75 k-points, bands at 4 k-points) to 23 s (5×5×5 k-mesh, bands at 61 k-points) on 4 vCPUs (AMD EPYC), summing to 47 s.", "Our DFT code, HSE06 single point with band energies (8 atoms, 75 k-points, bands at 2 k-points): 76 s on 16 vCPUs (AMD EPYC).", "Our DFT code, HSE06 single point (8 atoms, 75 k-points): 31 s on 16 vCPUs (AMD EPYC).", "Our DFT code, r²SCAN DFPT permittivity and Born charges with their ground state (8 atoms, 32 k-points): 6.8 min on 4 vCPUs (AMD EPYC).", "Our DFT code, r²SCAN DFPT Γ-point phonons with their ground state (8 atoms, 32 k-points): 30 min on 4 vCPUs (AMD EPYC).", "pydefect, finite-size charge corrections, 15 runs: 2 to 3 s each on 4 vCPUs, summing to 41 s.", "Our DFT code, HSE06 single point of the perfect supercell for the step to the valence-band top (48 atoms, 1 k-point): 64 s on 16 vCPUs (Intel Xeon).", "Our DFT code, HSE06 single point with band edges for the step to the valence-band top (8 atoms, 100 k-points): 2.4 min on 16 vCPUs (Intel Xeon).", "Its runs, timed or not, include those on the perfect crystal, and the semilocal search for the defect's structures."]}}